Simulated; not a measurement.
{"formula": "LaAlO3", "space_group": "R-3c", "property": "relaxed structure and ground state", "method": {"name": "r²SCANh", "program": "dft", "in_general": "The crystal is relaxed with density functional theory in a plane-wave PAW code, using r²SCANh, a hybrid of r²SCAN with a tenth of exact exchange, with spin. DFT starts from a learned potential's guess (PET-MAD or PET-OMat) where that lies near the starting structure, and from the starting structure too where the guess goes far. A few collinear magnetic orders are tried wherever a moment survives, and the relaxation keeps the starting symmetry unless such an order lowers it. All this is at 0 K, for perfectly ordered crystals, without zero-point energy, spin–orbit coupling, a Hubbard U or long-range dispersion forces. Here r²SCAN relaxes each crystal first and searches its magnetic orders. r²SCANh then relaxes it again on a coarser k-mesh, and its energy is corrected to the usual mesh by the change that r²SCAN shows between the two. That leaves an error of about 2 meV per atom in an insulator, and up to 20 in a metal. Where both functionals give a crystal no moments and a gap of over 0.15 eV, and r²SCAN shows that the coarser mesh displaces its structure, that is corrected in the same way."}, "structure": {"cell": {"a": 5.357, "c": 13.079}, "sites": [["La", "6a", 0, 0, 0.25], ["Al", "6b", 0, 0, 0], ["O", "18e", 0.4705, 0, 0.25]], "relaxed_in": "r²SCANh", "starting_structure": "a measured one from the Crystallography Open Database", "before_relaxation": {"space_group": "R-3c", "cell": {"a": 5.36, "c": 13.086}, "sites": [["La", "6a", 0, 0, 0.25], ["Al", "6b", 0, 0, 0], ["O", "18e", 0.4719, 0, 0.25]]}}, "values": {"volume_Å3_per_atom": 10.84, "density_g_per_cm3": 6.56, "formation_energy_eV_per_atom": -3.653, "band_gap_eV": 5.21, "least_direct_gap_eV": 5.26, "magnetic_order": "none"}, "measured": ["Measured at an unlisted temperature: a = 5.360 Å and c = 13.086 Å (Journal of Physics: Condensed Matter 12, 349, 2000; COD 1521190). The relaxed volume is 0.2% smaller. In the measured cell, the relaxed fractional coordinates put every atom within 0.01 Å of its measured place."], "notes_on_the_results": {"notes": ["Relaxed LaAlO₃: space group R-3c, 10 atoms in the primitive cell, 10.84 Å³ per atom, 6.56 g/cm³", "Neighbours: La has 12 O (3 at 2.52, 6 at 2.68 and 3 at 2.84 Å) [LaO₁₂ cuboctahedron]. Al has 6 O at 1.90 Å [AlO₆ octahedron]. O has 2 Al at 1.90 Å (170° apart) and 4 La (1 at 2.52, 2 at 2.68 and 1 at 2.84 Å). The shortest La–Al distance is 3.27 Å, La–La 3.78 Å and Al–Al 3.78 Å.", "Formation energy: −3.653 eV per atom, from double hcp La (space group P6_3/mmc), fcc Al (space group Fm-3m) and O₂ molecules.", "Magnetism: no moments.", "r²SCAN had relaxed the crystal to 10.91 Å³ per atom.", "Band gap (r²SCANh): 5.21 eV, indirect, from the zone-boundary point k = (0, 0.5, 1) to Γ. The least direct gap is 5.26 eV, at Γ. On this structure r²SCAN's gap is 4.40 eV, and its least direct gap is 4.45 eV. Here k is in the reciprocal axes of the conventional cell."]}, "run_times": {"this_calculation": ["r²SCAN single point, 4 runs (10 atoms): from 3 s (3×3×3 k-mesh) to 11 s (108 k-points, spin-polarised) on 4 vCPUs, summing to 24 s.", "r²SCAN relaxation (10 atoms, 108 k-points, 6 steps): 8 s on 4 vCPUs (Intel Xeon).", "r²SCANh relaxation (10 atoms, 3×3×3 k-mesh, 5 steps): 9 s on 16 vCPUs (AMD EPYC).", "r²SCAN single point with band energies, 2 runs (10 atoms, 108 k-points): 3 s (bands at 8 k-points) and 4 s (bands at 66 k-points) on 4 vCPUs (AMD EPYC).", "r²SCANh single point with band energies (10 atoms, 4×4×4 k-mesh, bands at 1 k-point): 9 s on 16 vCPUs (AMD EPYC).", "Together these used 7.4 vCPU-minutes."]}}